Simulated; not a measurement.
{"formula": "CoPdO2", "space_group": "R-3m", "property": "the elastic constants, and the bulk, shear and Young's moduli", "method": {"name": "small strains, starting from the crystal as relaxed in AM05", "program": "VASP 6.6.1", "run_in": "AM05", "as_run": ["VASP strained the relaxed crystal, in AM05."], "by_quantity": ["bulk modulus: AM05, Hill's mean"], "in_general": "The cell is strained slightly along each independent direction, its atoms are relaxed, and the elastic constants are read from the stresses, in the ground state's own method and magnetic order. The moduli are Hill's means for a dense polycrystal at 0 K. They say how a perfect crystal gives at first, and nothing of when it yields or breaks. Our DFT code, VASP or ABINIT gives the forces and stresses, and our own scripts fit the constants to them. Outside our DFT code they also relax the atoms, and they correct VASP's stress for its cutoff."}, "notes": ["VASP strained the relaxed crystal, in AM05."], "structure": {"cell": {"a": 2.815, "c": 17.617}, "sites": [["Co", "3a", 0, 0, 0], ["Pd", "3b", 0, 0, 0.5], ["O", "6c", 0, 0, 0.3874]], "relaxed_in": "AM05", "starting_structure": "a calculated one from the Materials Project"}, "values": {"bulk_modulus_in_GPa": 228, "shear_modulus_in_GPa": 91, "Young's_modulus_in_GPa": 241}, "notes_on_the_results": {"notes": ["Elastic constants in GPa (atoms relaxed under strains of about 2%, x along a and y in the plane of a and b): C₁₁ = 334, C₁₂ = 134, C₁₃ = 153, C₃₃ = 562, C₄₄ = 62.0, C₁₄ = −5.5.", "A polycrystal, by Hill's mean: bulk modulus 228 GPa, shear modulus 91.0 GPa, Young's modulus 241 GPa, Poisson's ratio 0.32."]}, "run_times": {"this_calculation": ["The learned potential PET-OMat, finite-difference Hessian to precondition DFT's relaxation, 4 runs (4 atoms): 11 to 12 s each on 4 vCPUs (AMD EPYC), summing to 46 s.", "VASP, AM05 relaxation in a fixed cell for the elastic constants, 4 runs (4 atoms, 26×26×26 k-mesh, 3 steps): 95 min to 2.0 h each on 16 vCPUs (AMD EPYC), summing to 7.7 h.", "Together these used 123 vCPU-hours."]}}